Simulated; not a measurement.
{"material": "TiAl(101) on SnO₂(100) (rutile structure)", "family": "metal films on ceramics with which they would react", "design": {"metal": "TiAl(101)", "substrate": "SnO2(100)"}, "interface": "TiAl(101) on SnO₂(100) (rutile structure)", "metal_structure": "L1₀", "model": "A clean film on a clean face, at 0 K. It is strained to a common cell with at least six of its atoms to a layer, and never to a smaller one or a multiple of that, even where the two lattices match, so it usually meets the face at many different sites. The work of adhesion is the work to part them, or twice the metal's surface energy if that is less. The contact angle follows from it by the Young–Dupré equation.", "method": "r²SCAN+rVV10 with PAW at 450 eV, in the DFT code. The learned potential PET-MAD searched for the face's reconstruction and the film's placing, and DFT relaxed the lowest that it found, with the ceramic's lower half held and the film's outer layers rigid. There is no dipole correction. Each material's crystal and surface energy, and an insulator's band edges, were calculated once beforehand, and aren't among this design's timed runs.", "check_against_measurements": {"summary": "This method failed its check. On 45 pairs that would react, changes in the work of adhesion were 1.3 J/m² from those of liquid drops, mostly read at second hand, where 0.45 was allowed and predicting none gives 0.94. Under half of the large changes had the right sign. The drops' works were divided by 0.78, for temperature. A real drop lies on the products of its reaction, while this film lies on the unreacted crystal. The angle was not scored, and the height and any barrier are unchecked.", "properties": {}}, "warnings": ["A barrier below about 1 eV may be no barrier at all, since r²SCAN's Fermi level stops near its own conduction edge, which lies up to 0.8 eV below HSE06's.", "The film is perfectly ordered, and none of its elements is let gather at a face. Its contact angle is only formal."], "caution": "Some of these results are doubtful; see the notes after them.", "work_of_adhesion_J_per_m2": 4.09, "work_to_part_J_per_m2": 4.12, "work_to_part_before_sides_relax_J_per_m2": 9.91, "work_to_part_by_PET_MAD_J_per_m2": 3.67, "contact_angle_degrees": 0, "metal_surface_energy_J_per_m2": 2.05, "ceramic_surface_energy_mean_of_both_faces_J_per_m2": 1.69, "first_layer_above_highest_ceramic_atom_angstrom": 1.07, "first_layer_to_nearest_ceramic_atom": {"Al–O": {"least_angstrom": 1.85, "mean_angstrom": 2.05}, "Al–Sn": {"least_angstrom": 3.39, "mean_angstrom": 3.51}, "Ti–O": {"least_angstrom": 1.92, "mean_angstrom": 1.92}, "Ti–Sn": {"least_angstrom": 3.16, "mean_angstrom": 3.3}}, "in_the_top_angstrom_of_a_cell_of_the_bare_face": "1 O", "area_angstrom2": 91.0, "film_principal_strains": [-0.0233, -0.0379], "angle_as_laid_between_film_shortest_in_plane_bond_and_face_shortest_repeat_degrees": 0.0, "k_mesh": [5, 2, 1], "electron_barrier_with_HSE06_edges_eV": -0.56, "ceramic_HSE06_gap_on_its_mesh_eV": 2.92, "barrier_range_over_the_middle_atoms_eV": 0.25, "barrier_definition": "The bulk's HSE06 conduction edge, lined up on the electrostatic potential at the slab's middle atoms, less the slab's r²SCAN+rVV10 Fermi level. The range is the span of those atoms' line-ups. That span is between single sites of a thin, relaxed slab, and isn't the mean's error. In 173 test designs the innermost atoms alone moved the mean by at most about 0.25 eV.", "bulk_HSE06_and_r2SCAN_edges_seconds_on_16_CPUs": 33, "crystals": ["TiAl is indexed in P4/mmm, with a = 2.806 Å, c = 4.057 Å, as DFT relaxed it. It started from the Materials Project's entry mp-1953, which PET-MAD relaxed first."], "structure_relaxed_by_PET_MAD": {"cell_angstrom": [[-4.746, 0.0, 0.0], [0.0, -19.185, 0.0], [0.0, 0.0, 29.273]], "elements": ["O", "O", "O", "O", "O", "O", "Sn", "Sn", "Sn", "Sn", "Sn", "Sn", "O", "O", "O", "O", "O", "O", "O", "O", "O", "O", "O", "O", "Sn", "Sn", "Sn", "Sn", "Sn", "Sn", "O", "O", "O", "O", "O", "O", "O", "O", "O", "O", "O", "O", "Sn", "Sn", "Sn", "Sn", "Sn", "Sn", "O", "O", "O", "O", "O", "O", "O", "O", "O", "O", "O", "O", "Sn", "Sn", "Sn", "Sn", "Sn", "Sn", "O", "O", "O", "O", "O", "O", "Ti", "Ti", "Ti", "Ti", "Ti", "Ti", "Ti", "Al", "Al", "Al", "Al", "Al", "Al", "Al", "Ti", "Ti", "Ti", "Ti", "Ti", "Ti", "Ti", "Al", "Al", "Al", "Al", "Al", "Al", "Al", "Ti", "Ti", "Ti", "Ti", "Ti", "Ti", "Ti", "Al", "Al", "Al", "Al", "Al", "Al", "Al", "Ti", "Ti", "Ti", "Ti", "Ti", "Ti", "Ti", "Al", "Al", "Al", "Al", "Al", "Al", "Al"], "positions_angstrom": [[-4.074, -14.388, 5.5], [-4.074, -11.191, 5.5], [-4.074, -7.993, 5.5], [-4.074, -4.796, 5.5], [-4.074, -1.598, 5.5], [-4.074, -17.586, 5.5], [-4.683, -15.987, 6.531], [-4.683, -12.789, 6.531], [-4.683, -9.592, 6.531], [-4.683, -6.394, 6.531], [-4.683, -3.197, 6.531], [-4.683, -19.184, 6.531], [-1.045, -14.388, 7.392], [-1.045, -11.191, 7.392], [-1.045, -7.993, 7.392], [-1.045, -4.796, 7.392], [-1.045, -1.598, 7.392], [-1.045, -17.586, 7.392], [-3.343, -15.987, 8.046], [-3.343, -12.79, 8.046], [-3.343, -9.592, 8.046], [-3.343, -6.395, 8.046], [-3.343, -3.197, 8.046], [-3.343, 0.0, 8.046], [-2.374, -14.388, 8.936], [-2.374, -11.191, 8.936], [-2.374, -7.994, 8.936], [-2.374, -4.796, 8.936], [-2.374, -1.599, 8.936], [-2.374, -17.586, 8.936], [-1.451, -15.987, 9.857], [-1.451, -12.79, 9.857], [-1.451, -9.592, 9.857], [-1.451, -6.395, 9.857], [-1.451, -3.197, 9.857], [-1.451, 0.0, 9.857], [-3.809, -14.378, 10.429], [-3.813, -11.19, 10.461], [-3.807, -8.002, 10.429], [-3.814, -4.794, 10.412], [-3.824, -1.598, 10.405], [-3.817, -17.586, 10.411], [0.006, -15.99, 11.297], [-0.014, -12.791, 11.328], [-0.013, -9.591, 11.328], [0.007, -6.391, 11.297], [-0.004, -3.195, 11.298], [-0.005, -0.003, 11.298], [-0.902, -14.396, 12.28], [-0.899, -11.19, 12.388], [-0.905, -7.985, 12.274], [-0.895, -4.797, 12.288], [-0.89, -1.599, 12.304], [-0.892, -17.586, 12.293], [-3.3, -16.004, 12.784], [-3.298, -12.817, 12.824], [-3.3, -9.561, 12.828], [-3.304, -6.376, 12.793], [-3.289, -3.189, 12.749], [-3.286, -0.008, 12.744], [-2.369, -14.43, 13.74], [-2.481, -11.189, 13.782], [-2.362, -7.948, 13.742], [-2.39, -4.768, 13.721], [-2.406, -1.598, 13.719], [-2.395, -17.612, 13.72], [0.352, -16.538, 15.674], [0.356, -13.722, 15.667], [0.353, -8.587, 15.672], [0.346, -5.771, 15.679], [0.36, -2.965, 15.677], [0.362, -0.16, 15.674], [-3.485, -1.559, 16.623], [-3.503, -4.364, 16.631], [-3.515, -7.151, 16.682], [-3.498, -9.839, 16.812], [-3.495, -12.472, 16.811], [-3.504, -15.153, 16.675], [-3.497, -17.94, 16.626], [-1.117, -0.167, 16.814], [-1.12, -2.957, 16.813], [-1.136, -5.74, 16.805], [-1.143, -8.495, 16.78], [-1.134, -11.156, 16.893], [-1.134, -13.814, 16.778], [-1.126, -16.569, 16.806], [-0.292, -1.564, 19.128], [-0.29, -4.326, 19.125], [-0.29, -7.075, 19.125], [-0.287, -9.792, 19.17], [-0.286, -12.518, 19.172], [-0.287, -15.235, 19.124], [-0.288, -17.986, 19.126], [-2.681, -0.183, 19.082], [-2.682, -2.942, 19.082], [-2.679, -5.693, 19.088], [-2.674, -8.424, 19.118], [-2.669, -11.154, 19.154], [-2.672, -13.884, 19.117], [-2.678, -16.615, 19.086], [-1.894, -1.561, 21.465], [-1.894, -4.302, 21.465], [-1.894, -7.042, 21.465], [-1.894, -9.783, 21.465], [-1.894, -12.523, 21.465], [-1.894, -15.264, 21.465], [-1.894, -18.005, 21.465], [-4.266, -0.19, 21.465], [-4.266, -2.931, 21.465], [-4.266, -5.672, 21.465], [-4.266, -8.412, 21.465], [-4.266, -11.153, 21.465], [-4.266, -13.894, 21.465], [-4.266, -16.634, 21.465], [-3.429, -1.561, 23.773], [-3.429, -4.302, 23.773], [-3.429, -7.042, 23.773], [-3.429, -9.783, 23.773], [-3.429, -12.523, 23.773], [-3.429, -15.264, 23.773], [-3.429, -18.005, 23.773], [-1.056, -0.19, 23.773], [-1.056, -2.931, 23.773], [-1.056, -5.672, 23.773], [-1.056, -8.412, 23.773], [-1.056, -11.153, 23.773], [-1.056, -13.894, 23.773], [-1.056, -16.634, 23.773]]}, "structure_relaxed_by_DFT": {"cell_angstrom": [[-4.746, 0.0, 0.0], [0.0, -19.185, 0.0], [0.0, 0.0, 29.273]], "elements": ["O", "O", "O", "O", "O", "O", "Sn", "Sn", "Sn", "Sn", "Sn", "Sn", "O", "O", "O", "O", "O", "O", "O", "O", "O", "O", "O", "O", "Sn", "Sn", "Sn", "Sn", "Sn", "Sn", "O", "O", "O", "O", "O", "O", "O", "O", "O", "O", "O", "O", "Sn", "Sn", "Sn", "Sn", "Sn", "Sn", "O", "O", "O", "O", "O", "O", "O", "O", "O", "O", "O", "O", "Sn", "Sn", "Sn", "Sn", "Sn", "Sn", "O", "O", "O", "O", "O", "O", "Ti", "Ti", "Ti", "Ti", "Ti", "Ti", "Ti", "Al", "Al", "Al", "Al", "Al", "Al", "Al", "Ti", "Ti", "Ti", "Ti", "Ti", "Ti", "Ti", "Al", "Al", "Al", "Al", "Al", "Al", "Al", "Ti", "Ti", "Ti", "Ti", "Ti", "Ti", "Ti", "Al", "Al", "Al", "Al", "Al", "Al", "Al", "Ti", "Ti", "Ti", "Ti", "Ti", "Ti", "Ti", "Al", "Al", "Al", "Al", "Al", "Al", "Al"], "positions_angstrom": [[-4.074, -14.388, 5.5], [-4.074, -11.191, 5.5], [-4.074, -7.993, 5.5], [-4.074, -4.796, 5.5], [-4.074, -1.598, 5.5], [-4.074, -17.586, 5.5], [-4.683, -15.987, 6.531], [-4.683, -12.789, 6.531], [-4.683, -9.592, 6.531], [-4.683, -6.394, 6.531], [-4.683, -3.197, 6.531], [-4.683, -19.184, 6.531], [-1.045, -14.388, 7.392], [-1.045, -11.191, 7.392], [-1.045, -7.993, 7.392], [-1.045, -4.796, 7.392], [-1.045, -1.598, 7.392], [-1.045, -17.586, 7.392], [-3.343, -15.987, 8.046], [-3.343, -12.79, 8.046], [-3.343, -9.592, 8.046], [-3.343, -6.395, 8.046], [-3.343, -3.197, 8.046], [-3.343, 0.0, 8.046], [-2.374, -14.388, 8.936], [-2.374, -11.191, 8.936], [-2.374, -7.994, 8.936], [-2.374, -4.796, 8.936], [-2.374, -1.599, 8.936], [-2.374, -17.586, 8.936], [-1.451, -15.987, 9.857], [-1.451, -12.79, 9.857], [-1.451, -9.592, 9.857], [-1.451, -6.395, 9.857], [-1.451, -3.197, 9.857], [-1.451, 0.0, 9.857], [-3.812, -14.378, 10.404], [-3.813, -11.19, 10.435], [-3.81, -8.002, 10.405], [-3.82, -4.791, 10.382], [-3.826, -1.597, 10.378], [-3.821, -17.588, 10.381], [0.005, -15.992, 11.292], [-0.013, -12.789, 11.327], [-0.012, -9.591, 11.327], [0.006, -6.388, 11.293], [-0.003, -3.192, 11.295], [-0.003, -0.002, 11.295], [-0.92, -14.396, 12.242], [-0.926, -11.19, 12.336], [-0.921, -7.983, 12.238], [-0.915, -4.791, 12.244], [-0.914, -1.597, 12.255], [-0.914, -17.588, 12.246], [-3.32, -16.018, 12.772], [-3.326, -12.822, 12.83], [-3.329, -9.556, 12.837], [-3.324, -6.358, 12.779], [-3.312, -3.179, 12.752], [-3.31, -0.01, 12.75], [-2.372, -14.444, 13.722], [-2.48, -11.19, 13.774], [-2.368, -7.932, 13.723], [-2.383, -4.757, 13.713], [-2.395, -1.594, 13.715], [-2.385, -17.616, 13.712], [0.304, -16.556, 15.695], [0.326, -13.739, 15.715], [0.322, -8.567, 15.721], [0.3, -5.755, 15.7], [0.311, -2.958, 15.694], [0.313, -0.17, 15.693], [-3.52, -1.565, 16.663], [-3.531, -4.351, 16.658], [-3.54, -7.139, 16.673], [-3.518, -9.832, 16.87], [-3.513, -12.476, 16.865], [-3.535, -15.17, 16.658], [-3.528, -17.963, 16.652], [-1.137, -0.174, 16.842], [-1.139, -2.951, 16.843], [-1.147, -5.727, 16.85], [-1.15, -8.488, 16.836], [-1.163, -11.153, 16.936], [-1.144, -13.82, 16.834], [-1.142, -16.582, 16.846], [-0.266, -1.562, 19.141], [-0.261, -4.319, 19.142], [-0.258, -7.066, 19.144], [-0.281, -9.791, 19.211], [-0.282, -12.515, 19.209], [-0.256, -15.241, 19.14], [-0.261, -17.988, 19.141], [-2.639, -0.183, 19.105], [-2.639, -2.939, 19.105], [-2.638, -5.688, 19.106], [-2.64, -8.416, 19.134], [-2.653, -11.154, 19.183], [-2.64, -13.892, 19.132], [-2.637, -16.619, 19.103], [-1.872, -1.561, 21.481], [-1.872, -4.302, 21.481], [-1.872, -7.042, 21.481], [-1.872, -9.783, 21.481], [-1.872, -12.524, 21.481], [-1.872, -15.264, 21.481], [-1.872, -18.005, 21.481], [-4.245, -0.191, 21.481], [-4.245, -2.932, 21.481], [-4.245, -5.672, 21.481], [-4.245, -8.413, 21.481], [-4.245, -11.154, 21.481], [-4.245, -13.894, 21.481], [-4.245, -16.635, 21.481], [-3.408, -1.561, 23.788], [-3.408, -4.302, 23.788], [-3.408, -7.042, 23.788], [-3.408, -9.783, 23.788], [-3.408, -12.524, 23.788], [-3.408, -15.264, 23.788], [-3.408, -18.005, 23.788], [-1.035, -0.191, 23.788], [-1.035, -2.932, 23.788], [-1.035, -5.672, 23.788], [-1.035, -8.413, 23.788], [-1.035, -11.154, 23.788], [-1.035, -13.894, 23.788], [-1.035, -16.635, 23.788]]}, "work_of_adhesion_is_capped": "The calculated work to part is larger than the metal's own work of cohesion, so the work of adhesion is the latter. The work to part is the interface's, and a margin of under about 0.1 J/m² doesn't settle which would break first.", "notes_on_the_results": {"known_limit": "The work to part is the strained film's, while the metal's surface energy is the unstrained one. The contact angle, the cap on the work of adhesion and any interface energy therefore mix the two, and may be biased where the strain changes the film's area by over 5%, as it does in this cell. The size of that bias wasn't calculated. The size of a negative barrier is unsure. Such a value says only that this method finds no barrier, with r²SCAN+rVV10's Fermi level above even HSE06's bulk conduction edge. Electrons can then enter the ceramic and bend its bands over 1 to 3 nm, so the value depends on the depth at which it's read, which here is the middle of a thin slab. On TiO₂ and titanates, and less so on NaTaO₃ and WO₃, a negative value may come more from the line-up than from bending, as it depends on which atoms place the edge. Which atoms place the edge correctly wasn't established.", "warnings": ["This interface has reacted: the film has pulled 6 O out of place, breaking each one's shortest bond to the ceramic. So these works are not those of an intact interface.", "The ceramic's highest atom, from which the height is taken, is one O that stands 0.98 Å higher than the top of the bare face. It needn't have risen alone.", "Relaxed from where they part, the two sides would give 5.52 J/m². The work to part is less, since a side lies lower when it's relaxed as it was first made.", "The ceramic itself would cleave for less than the work of adhesion, at 3.38 J/m².", "By PET-MAD's energies of known phases, these two would react, by 1.06 eV an atom. This is their contact before any new phase has grown."]}, "run_times": ["search of a film's placings with PET-MAD (128 atoms): 167 s on 16 vCPUs (AMD EPYC).", "r²SCAN+rVV10 relaxation of a slab, 6 runs (56 to 128 atoms): 31 to 970 s each on 16 vCPUs (AMD EPYC, Intel Xeon).", "r²SCAN+rVV10 levels of a slab (128 atoms): 223 s on 16 vCPUs (AMD EPYC)."]}